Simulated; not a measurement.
{"formula": "BiSnBS4", "space_group": "P2_1", "property": "lattice thermal conductivity", "of": {"temperature_K": 300}, "method": {"name": "the phonons' Boltzmann equation with three-phonon, four-phonon and isotope scattering, and wave-like tunnelling between branches, on forces from r²SCAN+rVV10", "program": "The DFT code, phono3py 4.13 and FourPhonon 1.3, with our own scripts for the force constants", "known_error": "In our test of r²SCAN+rVV10 near 300 K on 14 crystals of layers or chains, and none of molecules, it was typically a factor of 1.4 from the measured value, and mostly too high."}, "notes": ["The crystal is taken as perfectly ordered, and any mixing of its elements on one kind of site, as in a solid solution, would usually lower the conductivity, and greatly if their masses differ widely.", "The conductivity is a mean over directions, for the perfect lattice as it is at 0 K, whether or not that survives to this temperature.", "The force constants were fitted to the forces in 142 randomly displaced supercells, with Born charges found by perturbation theory with r²SCAN.", "Across weak bonds the value is the least sure: in three layered crystals, other random supercells moved it by 11 to 24%, and the ratio of the best direction to the worst by up to 37%.", "The strongest bonds set the cubic forces' share, which says little of a loosely held atom.", "The carriers' medians are weighted by the heat that each mode carries, and that of the free path needn't be the product of the other two. These medians follow whichever modes still carry the heat, so more scattering can raise them.", "The carriers' speed along a direction is only its part that way, and the figures that name no direction are of the mean.", "Branches are counted from the lowest at each wavevector.", "The phonons' mesh has 567 wavevectors, and a listed mode's share of the heat is that of all its equivalent wavevectors together. The modes nearest Γ also stand for the longer waves that the mesh misses, so their shares, and those of the lowest frequencies, depend on the mesh. The four-phonon rates are sampled at random, so the lifetime and share of a mode that is scattered mostly that way can be far off.", "Tunnelling between branches is in the conductivity, and is left out of the shares of the heat and of the medians.", "Wavevectors q are in the reciprocal axes of the conventional cell.", "The vibrations are calculated without spin–orbit coupling, which can shift them with such heavy atoms.", "The remaining notes are on the crystal's structure and ground state.", "Without spin–orbit coupling, the gap in r²SCAN+rVV10 of a compound of Pb, Bi or Po can be far wider than the real one, as it is in PbTe and Bi₂Te₃.", "With spin–orbit coupling a gap in r²SCAN+rVV10 is usually too narrow, so it needn't be nearer the real one than the gap without."], "caution": "Some of these results are doubtful; see the notes after them.", "structure": {"cell": {"a": 5.979, "b": 6.267, "c": 9.124, "beta": 107.63}, "sites": [["Bi", "2a", 0.1919, 0, 0.355], ["Sn", "2a", 0.2301, 0.0724, 0.9426], ["B", "2a", 0.3468, 0.4963, 0.3032], ["S", "2a", 0.0651, 0.4929, 0.3398], ["S", "2a", 0.0967, 0.4801, 0.9218], ["S", "2a", 0.4931, 0.251, 0.2826], ["S", "2a", 0.5035, 0.7403, 0.2988]], "relaxed_in": "r²SCAN+rVV10", "starting_structure": "a guess, made by putting other elements into another crystal's structure, and relaxing or resizing it with learned potentials"}, "values": {"conductivity_W_per_m_K": 0.81, "conductivity_by_axis_W_per_m_K": {"a": 0.63, "b": 1.3, "c": 0.49}, "principal_conductivities_W_per_m_K": [0.46, 0.63, 1.3], "isotopically_pure_conductivity_W_per_m_K": 0.82, "conductivity_in_100_nm_grains_W_per_m_K": 0.67, "conductivity_by_axis_within_one_100_nm_grain_W_per_m_K": {"a": 0.48, "b": 1.2, "c": 0.38}, "frequency_below_which_heat_is_carried_in_100_nm_grains_cm-1": {"50%": 30, "90%": 235}, "percent_of_heat_by_the_lowest_three_branches_in_100_nm_grains": 67, "lattice_thermal_diffusivity_mm2_per_s": 0.53, "isochoric_heat_capacity_MJ_per_m3_K": 1.52, "heat_carriers": {"median_free_path_nm": 15, "median_speed_km_per_s": 1.6, "median_lifetime_ps": 8.3, "percent_of_heat_capacity_that_carries_half_the_heat": 0.78}, "heat_carriers_along_the_best_direction": {"median_speed_km_per_s": 1.3, "median_lifetime_ps": 5.3, "percent_of_heat_capacity_that_carries_half_the_heat": 1.1}, "heat_carriers_along_the_worst_direction": {"median_speed_km_per_s": 0.97, "median_lifetime_ps": 13, "percent_of_heat_capacity_that_carries_half_the_heat": 0.23}, "frequency_below_which_heat_is_carried_cm-1": {"50%": 27, "90%": 201}, "percent_of_heat_by_frequency_cm-1": {"0 to 50": 79, "50 to 100": 7, "100 to 150": 3, "150 to 200": 1, "200 to 250": 3, "250 to 300": 2, "over 300": 5}, "percent_of_heat_by_branch": {"1": 25, "2": 28, "3": 20, "4": 4, "5": 3, "6": 2, "7 to 42": 18}, "modes_that_carry_the_most_heat": [{"branch": 3, "at": "q = (1/9, 0, 0)", "equivalent_wavevectors": 2, "frequency_cm-1": 18, "speed_km_per_s": 2.5, "lifetime_ps": 44, "percent_of_heat": 3.6}, {"branch": 3, "at": "q = (0, 1/9, 1/7)", "equivalent_wavevectors": 4, "frequency_cm-1": 26, "speed_km_per_s": 3.5, "lifetime_ps": 11, "percent_of_heat": 2.9}, {"branch": 3, "at": "q = (1/9, 1/9, 0)", "equivalent_wavevectors": 4, "frequency_cm-1": 27, "speed_km_per_s": 3.4, "lifetime_ps": 12, "percent_of_heat": 2.9}, {"branch": 2, "at": "q = (1/9, 1/9, 0)", "equivalent_wavevectors": 4, "frequency_cm-1": 19, "speed_km_per_s": 2.0, "lifetime_ps": 23, "percent_of_heat": 2.1}, {"branch": 2, "at": "q = (0, 0, 1/7)", "equivalent_wavevectors": 2, "frequency_cm-1": 9, "speed_km_per_s": 2.0, "lifetime_ps": 48, "percent_of_heat": 2.0}, {"branch": 3, "at": "q = (0, 1/9, 0)", "equivalent_wavevectors": 2, "frequency_cm-1": 26, "speed_km_per_s": 3.8, "lifetime_ps": 11, "percent_of_heat": 1.9}, {"branch": 2, "at": "q = (0, 1/9, 1/7)", "equivalent_wavevectors": 4, "frequency_cm-1": 17, "speed_km_per_s": 2.5, "lifetime_ps": 14, "percent_of_heat": 1.7}, {"branch": 3, "at": "q = (1/9, 1/9, −1/7)", "equivalent_wavevectors": 4, "frequency_cm-1": 28, "speed_km_per_s": 3.0, "lifetime_ps": 9.0, "percent_of_heat": 1.7}], "heat_capacity_weighted_anharmonic_linewidth_percent_of_frequency": 4.0, "cubic_forces_at_classical_thermal_displacements_percent_of_harmonic": 18, "four_phonon_percent_of_heat_carrying_phonons_scattering": 17, "tunnelling_percent_of_conductivity": 15}, "ground_state": {"method": "r²SCAN+rVV10", "program": "dft", "energy_above_hull_meV_per_atom": 0, "magnetic_order": "none"}, "notes_on_the_results": {"notes": ["The direction of the lowest principal value lies 5° from the normal to a and b.", "The conductivity would be 22% higher without four-phonon scattering, and 2% lower in the relaxation-time approximation.", "Our own correction for the longest sound waves, which phono3py's mesh samples poorly, gives 12% of the conductivity.", "The grains' walls are taken to scatter every phonon. The conductivity in grains includes 0.12 W/(m K) of tunnelling, which was calculated again with the walls' scattering added to the modes' widths. The values by axis within one grain include tunnelling.", "Tunnelling isn't calculated again for the mean values without four-phonon scattering and with one isotope of each element, but is held at 0.12 W/(m K).", "By the fitted force constants, the lowest optical mode at Γ is 34 cm⁻¹, moving the atoms mostly along b, with 81% of its kinetic energy on Bi and 14% on S; and the lowest mode of the waves that double the cell, at q = (0, 0, 1/2), is 15 cm⁻¹, moving the atoms mostly along b, with 41% of its kinetic energy on Bi, 30% on Sn and 27% on S. Under 40 cm⁻¹ the fit can be off by tens of cm⁻¹, and can hide a weak instability. A mode can be low because its atoms are heavy, so these shares needn't show which atom is held most loosely.", "A separate calculation of its harmonic spectrum, by frozen waves, found no imaginary mode at its own wavevectors."]}, "run_times": {"this_property": ["Drawing of randomly displaced supercells: 2 s on 4 vCPUs (AMD EPYC).", "r²SCAN+rVV10 single point, 146 runs: from 7 s (42 atoms, 2×2×2 k-mesh) to 23 s (70 atoms, 2×2×2 k-mesh) on 16 vCPUs, summing to 30 min.", "r²SCAN DFPT permittivity and Born charges with their ground state (14 atoms, 60 k-points, further k-points of its own for the field's response): 46 s on 16 vCPUs (AMD EPYC).", "phono3py and FourPhonon, phonon Boltzmann transport with three-phonon scattering and randomly sampled four-phonon processes, after a fit of force constants to given forces (14 atoms, 567 three-phonon q-points): 8.7 min on 16 vCPUs (AMD EPYC).", "Together these used 11 vCPU-hours."]}}